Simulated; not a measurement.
{"step": "Ir(hfac)(CO)2* → Ir(CF3C(O)CC(CF3)O)(CO)2* + H*", "covered_by": "NH*, 14 in the cell, or 7.7 a nm²", "abbreviations": {"hfac": "hexafluoroacetylacetonate, C5HO2F6"}, "face": "Ir(211)", "about": "Part of a network of reactions for the thermal atomic layer deposition of Ir on itself. The slab was cut from the crystal at rev-vdW-DF2's lattice (a = 3.859 Å), and is 8.5 Å thick, with its lowest 50% of atoms held. It has (111) terraces three atoms wide, between (100) steps. In rev-vdW-DF2's tests of this slab with Cl, CO and an adatom, a finer k-mesh than the energies' moved an energy of adsorption by up to 0.008 eV (0.4%), a wider cell (where the site was the same) by 0.009 eV (0.5%), and more held layers by 0.02 eV (1.2%), where the percentages are of those energies' mean size.", "method": "Plane-wave PAW DFT in our DFT code. rev-vdW-DF2 made the structures and vibrations, from starts that learned potentials proposed, and r²SCAN+rVV10, optB88-vdW and RPBE are single points on those structures. optB88-vdW is close kin to rev-vdW-DF2, so their agreement shows little. RPBE has no dispersion, so it binds large fragments too weakly, to the slab and to each other. A star marks what is adsorbed. Energies are electronic, with no zero-point energy unless they say so. PET-MAD ran with D3 dispersion. The slab is Ir120, with its lowest 60 atoms held, in a cell of 1.82 nm² by 27.5 Å, with a dipole correction. Its k-mesh is 2×2 shifted for structures and 2×2 shifted for energies, which are extrapolated from a Gaussian smearing of 0.2 eV. Each energy had a search for lower electronic states. rev-vdW-DF2's also tested for a magnet, and the other methods have spin only where it found one. In a bond or a structure the slab's atoms are marked (s) and the layer's (l), and z is from the slab's highest atom under the layer alone. Atoms count as bonded within 1.22 times the sum of their covalent radii plus 0.1 Å, and hollows of different stacking aren't told apart. Wavenumbers are with the slab held still, so by the reduced mass the stretch of a bond to one of its atoms is too low, by up to about half where that atom is much the lighter. The layer is held still too, so the stretch of a heavy atom's bond to one of its light atoms can be several times too low. The layer's copies are spectators, and whatever the equation names is added to them. Every structure has that same count, which stay whole on the slab but are arranged anew, and its energy is taken against the layer alone, as its own search arranged it, which needn't be the lowest way. What is added can squeeze the spectators into the rest of a small cell, which can cost more than on a wide face at this coverage. Only a metal atom that is added, bare or in a complex, may bond to spectators, and not if one of its ligands is their like. Any other bond to one counts as another species, and so as another step. Whether such a layer would form, or last at a process's temperature, isn't tested here. Each reactant and product is at its lowest found, in a cell of its own with the whole layer. But Ir(hfac)(CO)2* was sought by landing the free molecule, so a lower form may lie behind a barrier. A path may pass through such a form, and the values still count from the given one.", "the_layer_alone_in_rev-vdW-DF2": {"copies_by_their_bonds": {"N to 2 Ir": 7, "N to 3 Ir": 7}}, "search": "The learned potential PET-MAD began 18 scans and 40 guesses with the bonds half made, tried tops in 112 further arrangements of the spectators, and refined the lowest. Another search began from a low pose of Ir(hfac)(CO)2* that DFT had relaxed, and DFT also tried pulling that apart. DFT tried only the lowest few paths, and a lower one may exist. Moves between sites, of the spectators too, are taken to be faster than the step.", "known_errors": ["Against 15 barriers of small molecules on Ru, Rh, Ir and NiAl, derived from measurements (three are those of functionals that match molecular beams, one of them RPBE), the mean absolute error was 0.41 eV (46% of the mean size) in rev-vdW-DF2, 0.50 (55%) in r²SCAN+rVV10, 0.35 (39%) in optB88-vdW and 0.16 (18%) in RPBE. On average rev-vdW-DF2 put the 7 from the gas 0.56 eV (77%) too low, the 5 splittings on the surface 0.29 eV (31%) too low and the 3 recombinations 0.28 eV (22%) too high. In rev-vdW-DF2, 29 differences between them of over 0.2 eV (0.87 on average) were 58% off, and 86% had the right sign. So rev-vdW-DF2 missed our pass mark (0.2 eV and 25%, with differences under 50% off and 85% right in sign). RPBE met it. Trends between faces are barely tested. No measured case had a halogen, a precursor or a large ligand, or was on Mo or a silicide.", "In all 26 whole reactions that were checked against tabulated enthalpies (of metal halides, carbonyls and RuO₄), all four methods put the way from the gaseous precursor to the film too far uphill, by a mean 1.6 to 1.9 eV a molecule (47% to 57% of the mean size). Their spread doesn't show this error, and how it's shared among the steps is unknown.", "That check is of clean faces. Among spectators only two values were checked, water's binding among O on Ru and CO's barrier to burning among O on Rh (with 0.44 of a layer, against the measured 0.5), and the mean absolute error was 0.18 eV (20% of the mean size) in rev-vdW-DF2, 0.33 (37%) in r²SCAN+rVV10, 0.18 (21%) in optB88-vdW and 0.27 (30%) in RPBE. These are too few for a pass.", "A lower arrangement may exist. A fragment that is no step's reactant has seldom had such a start.", "Of 161 random states and tops on covered faces, a search twice as long from another seed found one lower by over 0.1 eV for 29 (18%), by 1.12 eV at most, and only a higher one for 25. It found one for 1 of the 2 that had none.", "In 14 random cases with no spin in the narrower cells, VASP's r²SCAN+rVV10 gave the saddles' heights over their two ends within 0.008 eV of this program's on average (1.0% of their mean size), and 0.04 eV at worst."], "outcome": "The top is a saddle that was converged on DFT's forces, with a negative curvature along its mode. DFT relaxations from its two sides gave the structures before and after it. Those could stop at 0.05 eV/Å, so either may be a shelf and no true minimum.", "top_above_the_reactants_eV": {"covered": {"rev-vdW-DF2": 1.46, "r²SCAN+rVV10": 1.33, "optB88-vdW": 1.66, "RPBE": 2.58, "range": "1.25 eV, 71% of their mean size (0.33 eV without RPBE)"}, "clean": {"rev-vdW-DF2": 1.58, "r²SCAN+rVV10": 1.57, "optB88-vdW": 1.64, "RPBE": 1.69}}, "top_above_the_free_molecule_eV": {"covered": {"rev-vdW-DF2": -0.16, "r²SCAN+rVV10": -0.83, "optB88-vdW": -0.1, "RPBE": 3.17, "range": "4.00 eV, 376% of their mean size (0.73 eV without RPBE)", "signs": "differ, but only by RPBE's"}, "clean": {"rev-vdW-DF2": -2.62, "r²SCAN+rVV10": -3.44, "optB88-vdW": -2.48, "RPBE": 0.05}}, "rise_of_the_top_from_the_clean_face_eV": {"rev-vdW-DF2": 2.46, "r²SCAN+rVV10": 2.62, "optB88-vdW": 2.39, "RPBE": 3.13, "range": "0.74 eV, 28% of their mean size (0.23 eV without RPBE)", "signs": "agree"}, "entrance": "PET-MAD pressed the molecule through the layer onto the slab and lifted it off in several ways, and DFT relaxed only the highest point of the lowest one or two, with the height of its centre held and springs that keep its bonds from stretching far, which can raise it. A point whose layer then moved by over 0.8 Å is passed over, so the easiest way in may be lower. It lay 3.8 Å from the slab, and at -0.46 eV against the free molecule in rev-vdW-DF2. So no clear barrier over the gas was seen, but the potential may hide one further in. The layer moved by up to 0.7 Å in that relaxation, so a point further in may lie higher.", "rates": {"about": "By transition-state theory, at kT/h over the highest in free energy of the top and the two sides, with no tunnelling, diffusion or count of equivalent paths. Where two fragments meet, a constant is per site, and is to be multiplied by both coverages. The adsorbate's atoms vibrate harmonically on a rigid slab, with imaginary modes and those under 50 cm⁻¹ raised to that, which understates the entropy of what is loosely bound. They leave out the layer's own vibrations and the entropy of its arrangements. The products apart have no energy here, so no rise to them is counted.", "°C": [200, 300, 400], "forward": {"rev-vdW-DF2_zero_point_change_to_the_top_eV": -0.24, "rev-vdW-DF2_prefactor_over_the_top_at_300_°C_per_s": "6.3e+11", "log10_rate_constant_per_s": {"rev-vdW-DF2": [-1.3, 1.0, 2.7], "r²SCAN+rVV10": [0.1, 2.2, 3.7], "optB88-vdW": [-3.4, -0.7, 1.2], "RPBE": [-13.2, -8.8, -5.6], "range": [13.3, 11.0, 9.3], "range_without_RPBE": [3.5, 2.9, 2.5]}}, "from_the_gas": {"about": "Of an ideal gas that is trapped at every collision, and then either leaves or takes this step, on 15 sites a nm². It assumes a free way to where the path begins, which may be a ready hole in the layer, so the real chance may be orders of magnitude lower.", "collisions_per_site_and_s_at_10_Pa": [3800.0, 3400.0, 3200.0], "log10_chance_per_collision_if_the_way_in_is_free": {"rev-vdW-DF2": [-3.0, -3.6, -3.9], "r²SCAN+rVV10": [0.0, 0.0, 0.0], "optB88-vdW": [-3.7, -4.1, -4.4], "RPBE": [-38.5, -32.9, -28.9], "range": [38.5, 32.9, 28.9], "range_without_RPBE": [3.7, 4.1, 4.4]}}}, "in_rev-vdW-DF2": {"apart": {"Ir(hfac)(CO)2*": "Ir to 2 Ir; C to 1 Ir"}, "along_the_path": {"before": {"eV_against_the_top_on_the_structures_mesh": -0.98, "parting_C8–H9_Å": 1.1, "bonded": "Ir to 3 Ir; C to 1 Ir (×3); O to 1 Ir"}, "top": {"eV_against_the_top_on_the_structures_mesh": 0.0, "parting_C8–H9_Å": 1.44, "bonded": "Ir to 3 Ir; C to 1 Ir (×3); O to 1 Ir; H to 1 Ir"}, "after": {"eV_against_the_top_on_the_structures_mesh": -0.5, "parting_C8–H9_Å": 2.36, "bonded": "Ir to 3 Ir; C to 1 Ir (×3); O to 1 Ir; H to 2 Ir"}}, "at_the_top": {"bonds_to_the_slab_Å": {"Ir1–Ir(s)": [2.65, 2.74, 2.75], "C2–Ir(s)": [2.01], "O6–Ir(s)": [2.08], "C8–Ir(s)": [2.04], "H9–Ir(s)": [1.88], "C10–Ir(s)": [2.24]}, "own_bonds_Å": {"Ir1–C2": 2.02, "C2–O3": 1.19, "Ir1–C4": 1.86, "C4–O5": 1.16, "O6–C7": 1.31, "C7–C8": 1.4, "C8–C10": 1.52, "Ir1–O11": 2.07, "C10–O11": 1.39, "C10–C12": 1.54, "C12–F13": 1.35, "C12–F14": 1.36, "C12–F15": 1.37, "C7–C16": 1.53, "C16–F17": 1.37, "C16–F18": 1.35, "C16–F19": 1.35}, "bader_charge_e": -1.21, "bader_charges_e": {"Ir1": 0.6, "C2": 0.78, "O3": -1.12, "C4": 0.93, "O5": -1.12, "O6": -1.04, "C7": 0.69, "C8": -0.22, "C10": 0.49, "O11": -0.96, "C12": 1.71, "F13": -0.62, "F14": -0.64, "F15": -0.64, "C16": 1.74, "F17": -0.62, "F18": -0.62, "F19": -0.62}, "work_function_eV": {"the_layer_alone": 3.64, "with_it": 4.79}, "wavenumbers_cm-1": "1010i 24 46 55 59 69 77 84 96 101 109 124 134 137 170 177 191 201 242 250 268 291 341 388 430 446 454 465 479 487 490 498 502 532 551 570 590 629 671 685 713 745 803 874 986 1000 1050 1063 1081 1115 1143 1151 1200 1252 1416 1730 1953", "to_the_nearest_spectators_Å": ["O6–H(l) 2.07", "O3–H(l) 2.57", "F17–H(l) 2.65"], "structure_Å": "Ir1 0.00 0.00 1.58; C2 -1.18 1.61 1.26; O3 -1.84 2.33 1.94; C4 -1.26 -0.58 2.83; O5 -2.07 -0.91 3.59; O6 2.38 2.92 1.64; C7 2.80 1.80 2.17; C8 2.82 0.58 1.49; H9 3.58 0.81 0.28; C10 2.73 -0.88 1.89; O11 1.50 -1.11 2.49; C12 3.86 -1.45 2.75; F13 3.81 -1.02 4.03; F14 5.08 -1.11 2.25; F15 3.84 -2.82 2.82; C16 3.38 2.01 3.57; F17 4.66 1.53 3.64; F18 2.65 1.39 4.53; F19 3.44 3.32 3.89; Ir(s) -0.69 1.39 -0.68; Ir(s) -0.05 -1.24 -0.87; Ir(s) 1.81 0.48 -0.29; Ir(s) 1.33 3.17 -0.14; Ir(s) 2.59 -2.02 -0.04; H(l) 4.19 3.70 1.01; H(l) -3.73 0.60 2.05; H(l) 6.20 1.25 1.50"}}, "notes": ["Ir(hfac)(CO)2* is bound differently on the clean face (Ir to 5 Ir; C to 1 Ir (×4); O to 1 Ir), so the two faces' values are of unlike states.", "In RPBE the reactant lies above the free molecule at this structure, so barriers and rates from that state mean little there."], "doubts": ["Some of these results are doubtful; see the notes after them."], "notes_on_the_results": {"doubts": ["In rev-vdW-DF2 1 of 5 starts of Ir(hfac)(CO)2* didn't stay as they were. The lowest of those became Ir(hfac)(CO)* + CO*, 0.36 eV below the given state, which may be short-lived.", "On PET-MAD 7 of 56 starts of Ir(hfac)(CO)2* broke up, so it may split where it reaches the slab, as most of those starts put it in a ready hole in the layer. Its state is only the lowest that stayed whole.", "In rev-vdW-DF2 1 of 4 starts of Ir(hfac)(CO)2* on the clean face didn't stay as they were. The lowest of those became Ir(hfac)(CO)* + CO*, 0.40 eV below the given state, which may be short-lived."]}, "run_times": ["a search for a fragment's layers with the learned potential PET-MAD (200 atoms): 4,865 s on 16 vCPUs (AMD EPYC).", "anneals by molecular dynamics, and relaxations with a learned potential, and not DFT (148 atoms): 34 s on one shared H100.", "relaxations with a learned potential, and not DFT (148 atoms): 1 s on one shared H100.", "rev-vdW-DF2 relaxation of a slab in our DFT code, 4 runs (148 atoms): 391 to 1,111 s each on 16 vCPUs (AMD EPYC, Intel Xeon).", "rev-vdW-DF2 single point on a slab in our DFT code, with a search for lower electronic states, 4 runs (148 to 167 atoms): 205 to 693 s each on 16 vCPUs (AMD EPYC, Intel Xeon).", "a search for a fragment's poses with the learned potential PET-MAD (139 atoms): 3,022 s on 16 vCPUs (AMD EPYC).", "a search for a step's saddles with the learned potential PET-MAD, 3 runs (139 to 167 atoms): 2,935 to 5,223 s each on 16 vCPUs (AMD EPYC, Intel Xeon).", "a search for a fragment's poses among spectators with the learned potential PET-MAD (167 atoms): 2,297 s on 16 vCPUs (Intel Xeon).", "rev-vdW-DF2 search for a saddle and its ends in our DFT code, with the learned potential PET-MAD choosing the steps, 3 runs (167 atoms): 3,311 to 20,227 s each on 16 vCPUs (AMD EPYC, Intel Xeon).", "r²SCAN+rVV10 single point on a slab in our DFT code, with a search for lower electronic states, 2 runs (148 to 167 atoms): 312 to 338 s each on 16 vCPUs (AMD EPYC).", "optB88-vdW single point on a slab in our DFT code, with a search for lower electronic states, 2 runs (148 to 167 atoms): 103 to 183 s each on 16 vCPUs (AMD EPYC, Intel Xeon).", "RPBE single point on a slab in our DFT code, with a search for lower electronic states, 2 runs (148 to 167 atoms): 74 to 152 s each on 16 vCPUs (AMD EPYC, Intel Xeon).", "rev-vdW-DF2 force constants of an adsorbate by finite differences in our DFT code, 4 runs (167 atoms): 1,150 to 2,332 s each on 16 vCPUs (AMD EPYC, Intel Xeon)."]}